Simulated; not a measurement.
{"formula": "Rb2Y2TiSe6", "space_group": "C2/m", "property": "relaxed structure and formation energy", "method": {"name": "r²SCAN+rVV10", "program": "dft"}, "notes": ["A learned potential took the relaxation's first steps, and DFT finished it. No distortion of lower symmetry was looked for, except any that an order of spins or orbitals brings, so the crystal may be unstable against one.", "The hull is built from a list of measured and predicted phases of these elements, in the same method. Most of those were relaxed by a learned potential and then loosely by DFT, which in a few left the potential's cell as it was.", "In our tests the cohesive energies of 22 transition metals missed by 0.4 eV per atom on average, and a compound carries its elements' errors in proportion.", "A label such as Se1 counts that element's sites, in the structure's order.", "The formation energy is relative to bcc Rb, hcp Y (ferromagnetic in r²SCAN+rVV10, unlike the real metal; the moments lower that metal by about 40 meV per Y atom), ω-Ti (lower in r²SCAN+rVV10 than its usual form) and trigonal Se.", "Our list of phases has no other structure of this formula, so none was compared."], "caution": "Some of these results are doubtful; see the notes after them.", "values": {"formation_energy_eV_per_atom": -1.792, "energy_above_hull_meV_per_atom": 49, "cohesive_energy_eV_per_atom": 4.65, "band_gap_eV": 1.07, "gap_is_direct": false, "least_direct_gap_eV": 1.18, "density_g_per_cm3": 4.34, "volume_Å3_per_atom": 30.26, "magnetic_order": "none", "dimensions_of_bonding": 3, "is_polar": false, "nearest_neighbours_Å": {"Ti–Se": 2.61, "Y–Se": 2.84, "Rb–Se": 3.37}, "neighbours": {"Rb": "6 Se (2 at 3.37, 2 at 3.40 and 2 at 3.44 Å)", "Y": "6 Se (2 at 2.84 and 4 at 2.85 Å) [YSe₆ octahedron, angles 81 to 94°]", "Ti": "6 Se at 2.61 Å [TiSe₆ octahedron]", "Se1": "1 Ti at 2.61 Å, 2 Y at 2.84 Å and 2 Rb at 3.37 Å", "Se2": "1 Ti at 2.61 Å, 2 Y at 2.85 Å and 2 Rb at 3.40 and 3.44 Å"}, "shortest_distances_of_other_pairs_Å": {"Rb–Rb": 3.92, "Y–Ti": 3.97, "Y–Y": 3.99}, "lowest_mixture_of_other_formulas": [{"formula": "RbYSe2", "space_group": "R-3m", "share_of_atoms": 0.727, "formation_energy_eV_per_atom": -2.043, "structure_is_by_analogy": true}, {"formula": "TiSe2", "space_group": "P-3m1", "share_of_atoms": 0.273, "formation_energy_eV_per_atom": -1.304, "structure_is_from": "the Materials Project"}], "energy_above_that_mixture_meV_per_atom": 49}, "structure": {"cell": {"a": 6.951, "b": 11.935, "c": 8.392, "beta": 106.99}, "sites": [["Rb", "4g", 0, 0.1737, 0], ["Y", "4h", 0, 0.3328, 0.5], ["Ti", "2c", 0, 0, 0.5], ["Se", "4i", 0.24, 0, 0.3116], ["Se", "8j", 0.2222, 0.1527, 0.6904]], "relaxed_in": "r²SCAN+rVV10", "before_relaxation": {"source": "a calculated one from the Alexandria database", "space_group": "C2/m", "cell": {"a": 7.016, "b": 12.028, "c": 8.537, "beta": 106.77}, "sites": [["Rb", "4g", 0, 0.1727, 0], ["Y", "4h", 0, 0.3326, 0.5], ["Ti", "2c", 0, 0, 0.5], ["Se", "4i", 0.2403, 0, 0.3142], ["Se", "8j", 0.221, 0.1528, 0.6882]]}}, "notes_on_the_results": {"notes": ["Through its 6 Se, Y shares edges with 3 Y and 3 Ti. Through its 6 Se, Ti shares edges with 6 Y. That count leaves out Rb.", "No moments survive from a start with parallel spins.", "The band gap is indirect, from Γ to the zone-boundary point k = (0, 1, 0). The least direct gap lies at Γ. Here k is in the reciprocal axes of the conventional cell.", "At its size, the gap in r²SCAN+rVV10 is typically 20 to 40% too narrow, by our tests, and can be under half the real one."], "on_the_method": {"known_error": "On compounds with a large volume per atom in our tests, it missed measured formation enthalpies by 0.06 eV per atom and volumes by 1.7% on average. Its competing phases and elements may have used any of our builds. Put on one zero, their energies agreed within 0.13 meV per atom in nine of ten, but about one magnetic run in fifty ended in another state."}}, "run_times": {"relaxation_and_ground_state": ["The learned potential PET-MAD, first guess at the structure, which DFT may not use (11 atoms): 20 s on 4 vCPUs (AMD EPYC).", "r²SCAN+rVV10 single point (11 atoms, 30 k-points, spin-polarised): 21 s on 4 vCPUs (Intel Xeon).", "r²SCAN+rVV10 single point (11 atoms, 135 k-points): 10 s on 16 vCPUs (Intel Xeon).", "r²SCAN+rVV10 relaxation (11 atoms, 30 k-points, 4 steps): 7 s on 16 vCPUs (Intel Xeon).", "r²SCAN+rVV10 single point with band energies, 2 runs (11 atoms, 30 k-points): 4 s (bands at 35 k-points) and 12 s (bands at 77 k-points) on 16 vCPUs.", "Together these used 12 vCPU-minutes."]}}